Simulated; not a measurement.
{"formula": "CrNpSe4", "space_group": "P2/m", "property": "one free layer's structure and bands, and the energy to peel it off the crystal", "method": {"name": "r²SCAN+rVV10, with HSE06 for the gap that is marked so", "program": "dft", "known_error": "Layers with moments or a Hubbard U are all but untested against measurement, and in our tests of r²SCAN+rVV10 on others its exfoliation energies lay within the wide scatter of measurements for three crystals and 35% under the one measurement for a fourth, the gaps of 11 monolayers were on average a fifth narrower than tunnelling spectra give on a substrate (which itself narrows them), and the ionisation energies of three dichalcogenides were within 0.15 eV of the usual values on a substrate, so that with the narrow gaps their affinities came out 0.4 to 0.6 eV too large, while wide-gap BN's ionisation energy was 1.5 eV too small. Those tests were all without HSE06."}, "notes": ["X lies along the layer's a, and Y along its b.", "The f electrons may fill other orbitals in each run in HSE06 or with spin–orbit coupling, which isn't checked, so those gaps are less sure.", "The layer's other figures leave out spin–orbit coupling.", "The free layer keeps the order of spins that it has within the crystal, though the crystal as a whole is antiferromagnetic, and no other was tried.", "The shortest contact between the crystal's layers is Se–Se.", "The layer was relaxed with about 14 Å of vacuum between its images, keeping its symmetry, and wasn't tested for distortions or unstable vibrations. Its cell is converged to about 0.3% by its stress, with any steps made between relaxations in fixed cells.", "The space group and the ground state are the bulk crystal's, as are the sizes of the errors in the later notes, though their warnings about the method hold for the layer too.", "The remaining notes are on the crystal's structure and ground state.", "A partly filled 5f shell has several states in r²SCAN, and a calculation can end in one that is up to 0.1 eV per atom above the lowest, with another gap and another ranking of the magnetic orders.", "The ground state's moments on neptunium are the spins alone, without the orbital moments that spin–orbit coupling brings. The real moments on neptunium, and their order, may be quite different, or they may vanish.", "r²SCAN puts the filled 5f levels of neptunium too high and the empty ones too low, so the real gap may be much wider than r²SCAN's.", "The ground state's two gaps alone don't show whether spin–orbit coupling has inverted the bands.", "With spin–orbit coupling a gap in r²SCAN+rVV10 is usually too narrow, unless the bands are inverted, so it needn't be nearer the real one than the gap without.", "r²SCAN+rVV10 can choose the wrong magnetic order, or give one to a crystal that really has none."], "caution": "Some of these results are doubtful; see the notes after them.", "structure": {"free_layer": {"layer_group_in_its_standard_setting": "p2/m11", "cell": {"a": 3.857, "b": 6.349, "gamma": 90.0}, "columns": ["element", "x", "y", "height_Å", "moment_within_its_sphere_μB"], "atoms": [["Cr", 0.0, 0.0, 0.0, 2.83], ["Np", 0.5, 0.5, 0.0, 2.73], ["Se", 0.0, 0.3123, -1.585, -0.16], ["Se", 0.5, 0.8579, -1.463, -0.23], ["Se", 0.5, 0.1421, 1.463, -0.23], ["Se", 0.0, 0.6877, 1.585, -0.16]], "relaxed_in": "r²SCAN+rVV10"}, "bulk_crystal": {"cell": {"a": 6.349, "b": 3.857, "c": 6.133, "beta": 89.91}, "sites": [["Cr", "1a", 0, 0, 0], ["Np", "1e", 0.5, 0.5, 0], ["Se", "2m", 0.3129, 0, 0.7411], ["Se", "2n", 0.1419, 0.5, 0.2382]], "relaxed_in": "r²SCAN+rVV10", "starting_structure": "a calculated one from the Alexandria database"}}, "values": {"exfoliation_energy_meV_per_Å2": 19.1, "exfoliation_energy_meV_per_atom": 78, "layer_band_gap_eV": 0.47, "layer_gap_is_direct": false, "layer_least_direct_gap_within_one_spin_eV": 0.61, "layer_valence_top_at": "a point 0.4 of the way from Γ to Y", "layer_conduction_bottom_at": "X", "layer_band_gap_hse06_eV": 1.24, "layer_band_gap_with_spin_orbit_eV": 0.28, "layer_ionisation_energy_eV": 6.03, "layer_electron_affinity_eV": 5.56, "layer_magnetic_order": "ferromagnetic", "layer_net_moment_μB_per_formula_unit": 5.0, "layer_thickness_between_outermost_nuclei_Å": 3.17, "layer_strain_when_freed_percent": 0.0, "layer_spacing_in_the_crystal_Å": 6.13, "shortest_contact_between_layers_Å": 3.68}, "ground_state": {"method": "r²SCAN+rVV10", "program": "dft", "energy_above_hull_meV_per_atom": 136, "magnetic_order": "antiferromagnetic"}, "notes_on_the_results": {"notes": ["Where the edges lie is less sure than the gap, since other valleys may come close.", "In HSE06, by the DFT code, at the same positions and without spin–orbit coupling, the layer's gap is 1.24 eV. The crystal's gap in HSE06 is 0.91 eV.", "In the DFT code's r²SCAN+rVV10, the layer's gap is 0.28 eV with spin–orbit coupling and 0.47 eV without. The gaps alone don't show whether it has inverted the bands. The run with the coupling was started with the spins along the layer's normal.", "The free layer was relaxed, and its bands calculated, starting from the f orbitals that Np fills in the crystal. No f orbital's occupation in the relaxed layer differs from the crystal's by more than 0.03 electrons, once any turn of the ion's bonds is allowed for. Such a filling can distort the layer slightly from the symmetry that is given. Some of the runs have a Hubbard U of 10⁻⁶ eV, which only makes the DFT code report those occupations."]}, "run_times": {"this_property": ["r²SCAN+rVV10 single point, 13 runs (spin-polarised): from 31 s (6 atoms, 40 k-points, cell with vacuum) to 6.2 min (12 atoms, 120 k-points) on 16 vCPUs (Intel Xeon), summing to 41 min.", "r²SCAN+rVV10 relaxation in a fixed cell, 3 runs (6 atoms, 40 k-points, spin-polarised, cell with vacuum): from 68 s (3 steps) to 2.3 min (5 steps) on 16 vCPUs (Intel Xeon), summing to 4.8 min.", "r²SCAN+rVV10 single point with band energies, 5 runs (6 atoms, spin-polarised): from 43 s (30 k-points, bands at 20 k-points) to 1.8 min (40 k-points, bands at 108 k-points, cell with vacuum) on 16 vCPUs (Intel Xeon), summing to 6.9 min.", "HSE06 single point with band energies, 4 runs (spin-polarised): from 8.2 min to 14 min (both of those: 6 atoms, 18 k-points, bands at 7 k-points, cell with vacuum) on 16 vCPUs (Intel Xeon), summing to 46 min.", "PBEsol+U single point, 6 runs (6 atoms, 8 k-points, spin-polarised, cell with vacuum): 4 to 20 s each on 16 vCPUs (Intel Xeon), summing to 47 s.", "PBEsol+U single point, 6 runs (12 atoms, 8 k-points, spin-polarised): 10 to 38 s each on 4 vCPUs, summing to 2.2 min.", "PBEsol+U search for the lowest filling of the orbitals (6 atoms, 8 k-points, spin-polarised, cell with vacuum, light settings): 14 s on 16 vCPUs (Intel Xeon).", "PBEsol+U search for the lowest filling of the orbitals (12 atoms, 8 k-points, spin-polarised, light settings): 19 s on 4 vCPUs (AMD EPYC).", "r²SCAN+rVV10+SOC single point with band energies, 2 runs (6 atoms, 30 k-points): 5.2 min (bands at 20 k-points) and 7.4 min (with a search for the band edges over many further k-points) on 16 vCPUs (Intel Xeon).", "Together these used 30 vCPU-hours."]}}